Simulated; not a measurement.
{"formula": "MgHf(SO4)3", "space_group": "R3c", "property": "infrared spectrum", "method": {"name": "r²SCAN, from the harmonic vibrations at Γ and the Born charges", "program": "dft", "known_error": "In our tests of r²SCAN on 200 measured infrared and Raman lines of 41 crystals, half of the frequencies were within 1.6% and nine in ten within 7%, soft ones worst, but no intensity was compared with a measurement."}, "notes": ["By symmetry, the optical modes are 16A1 + 33E, seen in both Raman and infrared spectra; and 17A2, seen in neither.", "Only a few kinds of bond are examined in naming a mode's motion, so it may also stretch others.", "The lines are at their harmonic, transverse frequencies, and a negative one is imaginary. Stability away from Γ wasn't calculated. Intensities are areas, averaged over directions and for a mole of the formula as it's written. A relative one has the largest as 100, and is null where symmetry forbids the line. Brackets give the direction of the field that is absorbed. Only the main shares of the kinetic energy are given.", "The values leave out spin–orbit coupling.", "The remaining notes are on the crystal's structure and ground state.", "The gap in r²SCAN is typically 20 to 30% too narrow, by our tests."], "caution": "Some of these results are doubtful; see the notes after them.", "values": {"infrared_active_lines": 49, "strongest_line_cm-1": null, "as_calculated_for_the_unstable_structure": {"strongest_line_cm-1": 970, "its_intensity_km_per_mol": 4827, "total_intensity_km_per_mol": 15496, "highest_polar_longitudinal_frequency_cm-1": 1344, "lines": [{"frequency_cm-1": -34, "symmetry": "A2", "relative_intensity": null, "raman_active": false, "kinetic_energy": "O 99%", "motion": "turns SO₄ groups"}, {"frequency_cm-1": 19, "symmetry": "E (⊥ c)", "relative_intensity": 0, "raman_active": true, "kinetic_energy": "O 93%", "motion": "turns SO₄ groups"}, {"frequency_cm-1": 78, "symmetry": "E (⊥ c)", "relative_intensity": 0, "raman_active": true, "kinetic_energy": "O 87%", "motion": "turns SO₄ groups"}, {"frequency_cm-1": 98, "symmetry": "A1 (∥ c)", "relative_intensity": 0, "raman_active": true, "kinetic_energy": "O 78%", "motion": "turns SO₄ groups"}, {"frequency_cm-1": 99, "symmetry": "E (⊥ c)", "relative_intensity": 0, "raman_active": true, "kinetic_energy": "O 89%", "motion": "turns SO₄ groups"}, {"frequency_cm-1": 111, "symmetry": "E (⊥ c)", "relative_intensity": 0, "raman_active": true, "kinetic_energy": "O 64%, S 27%", "motion": "shifts SO₄ groups"}, {"frequency_cm-1": 113, "symmetry": "A2", "relative_intensity": null, "raman_active": false, "kinetic_energy": "O 49%, Hf 33%, S 17%"}, {"frequency_cm-1": 116, "symmetry": "A1 (∥ c)", "relative_intensity": 0, "raman_active": true, "kinetic_energy": "O 96%", "motion": "turns SO₄ groups"}, {"frequency_cm-1": 118, "symmetry": "E (⊥ c)", "relative_intensity": 2, "raman_active": true, "kinetic_energy": "Hf 54%, O 28%, S 16%"}, {"frequency_cm-1": 124, "symmetry": "A1 (∥ c)", "relative_intensity": 1, "raman_active": true, "kinetic_energy": "O 56%, S 22%, Hf 21%", "motion": "shifts SO₄ groups"}, {"frequency_cm-1": 136, "symmetry": "A2", "relative_intensity": null, "raman_active": false, "kinetic_energy": "O 80%, S 15%"}, {"frequency_cm-1": 142, "symmetry": "A1 (∥ c)", "relative_intensity": 0, "raman_active": true, "kinetic_energy": "O 64%, S 27%", "motion": "shifts SO₄ groups"}, {"frequency_cm-1": 146, "symmetry": "E (⊥ c)", "relative_intensity": 0, "raman_active": true, "kinetic_energy": "O 76%, S 15%"}, {"frequency_cm-1": 158, "symmetry": "E (⊥ c)", "relative_intensity": 0, "raman_active": true, "kinetic_energy": "O 91%", "motion": "turns SO₄ groups"}, {"frequency_cm-1": 171, "symmetry": "E (⊥ c)", "relative_intensity": 0, "raman_active": true, "kinetic_energy": "O 76%, S 18%"}, {"frequency_cm-1": 172, "symmetry": "A2", "relative_intensity": null, "raman_active": false, "kinetic_energy": "O 90%", "motion": "turns SO₄ groups"}, {"frequency_cm-1": 190, "symmetry": "E (⊥ c)", "relative_intensity": 2, "raman_active": true, "kinetic_energy": "O 91%", "motion": "turns SO₄ groups"}, {"frequency_cm-1": 196, "symmetry": "A2", "relative_intensity": null, "raman_active": false, "kinetic_energy": "Hf 53%, O 38%"}, {"frequency_cm-1": 197, "symmetry": "E (⊥ c)", "relative_intensity": 0, "raman_active": true, "kinetic_energy": "O 75%, S 19%", "motion": "shifts SO₄ groups"}, {"frequency_cm-1": 197, "symmetry": "A1 (∥ c)", "relative_intensity": 3, "raman_active": true, "kinetic_energy": "O 84%", "motion": "turns SO₄ groups"}, {"frequency_cm-1": 207, "symmetry": "E (⊥ c)", "relative_intensity": 3, "raman_active": true, "kinetic_energy": "Hf 57%, O 35%"}, {"frequency_cm-1": 234, "symmetry": "A2", "relative_intensity": null, "raman_active": false, "kinetic_energy": "O 70%, S 27%", "motion": "shifts SO₄ groups"}, {"frequency_cm-1": 276, "symmetry": "E (⊥ c)", "relative_intensity": 7, "raman_active": true, "kinetic_energy": "O 81%", "motion": "shifts SO₄ groups"}, {"frequency_cm-1": 278, "symmetry": "A1 (∥ c)", "relative_intensity": 7, "raman_active": true, "kinetic_energy": "O 78%, Hf 16%"}, {"frequency_cm-1": 288, "symmetry": "E (⊥ c)", "relative_intensity": 15, "raman_active": true, "kinetic_energy": "O 77%"}, {"frequency_cm-1": 307, "symmetry": "A2", "relative_intensity": null, "raman_active": false, "kinetic_energy": "Mg 62%, O 32%"}, {"frequency_cm-1": 315, "symmetry": "E (⊥ c)", "relative_intensity": 5, "raman_active": true, "kinetic_energy": "Mg 84%", "motion": "stretches Mg–O"}, {"frequency_cm-1": 330, "symmetry": "A2", "relative_intensity": null, "raman_active": false, "kinetic_energy": "O 63%, Mg 21%"}, {"frequency_cm-1": 335, "symmetry": "A1 (∥ c)", "relative_intensity": 9, "raman_active": true, "kinetic_energy": "Mg 69%, O 30%", "motion": "stretches Mg–O"}, {"frequency_cm-1": 341, "symmetry": "E (⊥ c)", "relative_intensity": 9, "raman_active": true, "kinetic_energy": "Mg 64%, O 33%", "motion": "stretches Mg–O"}, {"frequency_cm-1": 418, "symmetry": "E (⊥ c)", "relative_intensity": 2, "raman_active": true, "kinetic_energy": "O 99%", "motion": "bends SO₄ groups"}, {"frequency_cm-1": 436, "symmetry": "E (⊥ c)", "relative_intensity": 0, "raman_active": true, "kinetic_energy": "O 98%", "motion": "bends SO₄ groups"}, {"frequency_cm-1": 441, "symmetry": "E (⊥ c)", "relative_intensity": 0, "raman_active": true, "kinetic_energy": "O 98%", "motion": "bends SO₄ groups"}, {"frequency_cm-1": 443, "symmetry": "A1 (∥ c)", "relative_intensity": 0, "raman_active": true, "kinetic_energy": "O 98%", "motion": "bends SO₄ groups"}, {"frequency_cm-1": 445, "symmetry": "A2", "relative_intensity": null, "raman_active": false, "kinetic_energy": "O 96%", "motion": "bends SO₄ groups"}, {"frequency_cm-1": 450, "symmetry": "A1 (∥ c)", "relative_intensity": 0, "raman_active": true, "kinetic_energy": "O 98%", "motion": "bends SO₄ groups"}, {"frequency_cm-1": 451, "symmetry": "A2", "relative_intensity": null, "raman_active": false, "kinetic_energy": "O 94%", "motion": "bends SO₄ groups"}, {"frequency_cm-1": 455, "symmetry": "E (⊥ c)", "relative_intensity": 0, "raman_active": true, "kinetic_energy": "O 98%", "motion": "bends SO₄ groups"}, {"frequency_cm-1": 577, "symmetry": "E (⊥ c)", "relative_intensity": 0, "raman_active": true, "kinetic_energy": "O 72%, S 27%", "motion": "bends SO₄ groups"}, {"frequency_cm-1": 589, "symmetry": "A1 (∥ c)", "relative_intensity": 0, "raman_active": true, "kinetic_energy": "O 66%, S 29%", "motion": "bends SO₄ groups"}, {"frequency_cm-1": 592, "symmetry": "A2", "relative_intensity": null, "raman_active": false, "kinetic_energy": "O 75%, S 25%", "motion": "bends SO₄ groups"}, {"frequency_cm-1": 596, "symmetry": "E (⊥ c)", "relative_intensity": 2, "raman_active": true, "kinetic_energy": "O 70%, S 26%", "motion": "bends SO₄ groups"}, {"frequency_cm-1": 614, "symmetry": "E (⊥ c)", "relative_intensity": 0, "raman_active": true, "kinetic_energy": "O 57%, S 42%", "motion": "bends SO₄ groups"}, {"frequency_cm-1": 624, "symmetry": "A1 (∥ c)", "relative_intensity": 0, "raman_active": true, "kinetic_energy": "O 65%, S 33%", "motion": "bends SO₄ groups"}, {"frequency_cm-1": 624, "symmetry": "E (⊥ c)", "relative_intensity": 0, "raman_active": true, "kinetic_energy": "O 63%, S 34%", "motion": "bends SO₄ groups"}, {"frequency_cm-1": 627, "symmetry": "A2", "relative_intensity": null, "raman_active": false, "kinetic_energy": "O 62%, S 38%", "motion": "bends SO₄ groups"}, {"frequency_cm-1": 656, "symmetry": "A1 (∥ c)", "relative_intensity": 4, "raman_active": true, "kinetic_energy": "O 66%, S 34%", "motion": "bends SO₄ groups"}, {"frequency_cm-1": 656, "symmetry": "E (⊥ c)", "relative_intensity": 0, "raman_active": true, "kinetic_energy": "O 68%, S 30%", "motion": "bends SO₄ groups"}, {"frequency_cm-1": 670, "symmetry": "E (⊥ c)", "relative_intensity": 0, "raman_active": true, "kinetic_energy": "O 70%, S 27%", "motion": "bends SO₄ groups"}, {"frequency_cm-1": 674, "symmetry": "A2", "relative_intensity": null, "raman_active": false, "kinetic_energy": "O 70%, S 26%", "motion": "bends SO₄ groups"}, {"frequency_cm-1": 970, "symmetry": "E (⊥ c)", "relative_intensity": 100, "raman_active": true, "kinetic_energy": "O 59%, S 41%", "motion": "stretches S–O antisymmetrically"}, {"frequency_cm-1": 972, "symmetry": "E (⊥ c)", "relative_intensity": 2, "raman_active": true, "kinetic_energy": "O 65%, S 35%", "motion": "stretches S–O antisymmetrically"}, {"frequency_cm-1": 973, "symmetry": "A1 (∥ c)", "relative_intensity": 52, "raman_active": true, "kinetic_energy": "O 60%, S 40%", "motion": "stretches S–O antisymmetrically"}, {"frequency_cm-1": 1031, "symmetry": "E (⊥ c)", "relative_intensity": 11, "raman_active": true, "kinetic_energy": "O 87%", "motion": "stretches S–O"}, {"frequency_cm-1": 1047, "symmetry": "A2", "relative_intensity": null, "raman_active": false, "kinetic_energy": "O 89%", "motion": "stretches S–O"}, {"frequency_cm-1": 1055, "symmetry": "E (⊥ c)", "relative_intensity": 4, "raman_active": true, "kinetic_energy": "O 89%", "motion": "stretches S–O"}, {"frequency_cm-1": 1100, "symmetry": "A1 (∥ c)", "relative_intensity": 0, "raman_active": true, "kinetic_energy": "O 99%", "motion": "stretches S–O symmetrically"}, {"frequency_cm-1": 1181, "symmetry": "E (⊥ c)", "relative_intensity": 0, "raman_active": true, "kinetic_energy": "O 74%, S 26%", "motion": "stretches S–O"}, {"frequency_cm-1": 1197, "symmetry": "E (⊥ c)", "relative_intensity": 22, "raman_active": true, "kinetic_energy": "O 70%, S 29%", "motion": "stretches S–O antisymmetrically"}, {"frequency_cm-1": 1201, "symmetry": "A2", "relative_intensity": null, "raman_active": false, "kinetic_energy": "O 69%, S 31%", "motion": "stretches S–O antisymmetrically"}, {"frequency_cm-1": 1207, "symmetry": "A2", "relative_intensity": null, "raman_active": false, "kinetic_energy": "O 67%, S 33%", "motion": "stretches S–O antisymmetrically"}, {"frequency_cm-1": 1268, "symmetry": "A1 (∥ c)", "relative_intensity": 16, "raman_active": true, "kinetic_energy": "O 64%, S 36%", "motion": "stretches S–O antisymmetrically"}, {"frequency_cm-1": 1270, "symmetry": "E (⊥ c)", "relative_intensity": 0, "raman_active": true, "kinetic_energy": "O 57%, S 43%", "motion": "stretches S–O antisymmetrically"}, {"frequency_cm-1": 1301, "symmetry": "E (⊥ c)", "relative_intensity": 32, "raman_active": true, "kinetic_energy": "O 57%, S 43%", "motion": "stretches S–O antisymmetrically"}, {"frequency_cm-1": 1304, "symmetry": "A1 (∥ c)", "relative_intensity": 8, "raman_active": true, "kinetic_energy": "O 58%, S 42%", "motion": "stretches S–O antisymmetrically"}, {"frequency_cm-1": 1381, "symmetry": "A2", "relative_intensity": null, "raman_active": false, "kinetic_energy": "O 58%, S 42%", "motion": "stretches S–O antisymmetrically"}]}}, "structure": {"cell": {"a": 8.717, "c": 22.46}, "sites": [["Mg", "6a", 0, 0, -0.0011], ["Hf", "6a", 0, 0, 0.2108], ["S", "18b", 0.0083, 0.2911, 0.1027], ["O", "18b", 0.0287, 0.206, 0.7625], ["O", "18b", 0.031, 0.2067, 0.0508], ["O", "18b", 0.1567, 0.4627, 0.8233], ["O", "18b", 0.1581, 0.4649, 0.1128]], "relaxed_in": "r²SCAN", "starting_structure": "a calculated one from the Materials Project"}, "ground_state": {"method": "r²SCAN", "program": "dft", "energy_above_hull_meV_per_atom": 0, "magnetic_order": "none"}, "notes_on_the_results": {"notes": ["No line or strength counts as a value, since the structure is unstable.", "The Born charges, as means over directions and each element's atoms, are 2.46 for Mg, 5.67 for Hf, 4.04 for S and −1.69 for O. A line's dipole needn't follow from the mean Born charges, since their principal values run from 3.21 to 5.24 for S and from −4.33 to −0.81 for O.", "An imaginary frequency means that in r²SCAN the crystal would distort along that vibration. Moving the atoms along the vibration at 34i cm⁻¹ would lower the space group to R3."]}, "run_times": {"this_property": ["r²SCAN DFPT Γ-point phonons, permittivity and Born charges with their ground state (34 atoms, 25 k-points, further k-points of its own for the field's response): 2.4 min on 16 vCPUs (Intel Xeon)."]}}